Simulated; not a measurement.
{"title": "H₂O breaking the Si–O back bond of (*N)(*O)₂SiF, on amorphous Si₂N₂O with 1.7 NH₂, 3.4 OH and 3.4 NH per nm², at site 2", "sort": "cleavage of a back bond", "process": "chemical etching, by neutral molecules or atoms in a vacuum, with no ions, light or solvent", "equation": "(*N)(*O)₂SiF + H₂O(g) → (*N)(*O)SiF(OH) + *OH", "notation": "A star marks an atom that is bound to the rest of the solid, a dot a dangling bond, and (g) one molecule or atom in the gas.", "surface": "amorphous Si₂N₂O with 1.7 NH₂, 3.4 OH and 3.4 NH per nm². On the reacting Si atom, F took the place of NH₂. The values are those of this slab's site 2 alone, and a glass's other sites can differ widely, even with the same formula.", "molecules": ["H₂O, water"], "series": [{"series": "A molecule breaks one of a surface atom's bonds (the proton's relay: none; the surface: amorphous Si₂N₂O with 1.7 NH₂, 3.4 OH and 3.4 NH per nm²; the site: 2; the bond: to *O (a back bond); the atom's end groups: F; the atom's bonds to the solid: 3)", "what_changes": "the etchant", "here": "H₂O"}, {"series": "A molecule breaks one of a surface atom's bonds (the etchant: H₂O; the proton's relay: none; the surface: amorphous Si₂N₂O with 1.7 NH₂, 3.4 OH and 3.4 NH per nm²; the site: 2; the atom's end groups: F; the atom's bonds to the solid: 3; the kind of bond: one to the solid)", "what_changes": "the bond", "here": "to *O (a back bond)"}, {"series": "A molecule breaks one of a surface atom's bonds (the etchant: H₂O; the proton's relay: none; the surface: amorphous Si₂N₂O with 1.7 NH₂, 3.4 OH and 3.4 NH per nm²; the site: 2; the bond: to *O (a back bond); the atom's bonds to the solid: 3)", "what_changes": "the atom's end groups", "here": "F"}, {"series": "A molecule breaks one of a surface atom's bonds (the etchant: H₂O; the proton's relay: none; the atom's end groups: F; the atom's bonds to the solid: 3; the kind of bond: one to the solid)", "what_changes": "the surface and its site, and where an atom has unlike bonds the one that breaks", "here": "amorphous Si₂N₂O with 1.7 NH₂, 3.4 OH and 3.4 NH per nm²; site 2; (*N)(*O)₂SiF; bond to *O (a back bond)"}, {"series": "A molecule breaks one of a surface atom's bonds (the etchant: H₂O; the proton's relay: none; the surface: amorphous Si₂N₂O with 1.7 NH₂, 3.4 OH and 3.4 NH per nm²; the site: 2; the atom's end groups at first: F; the kind of bond: one to the solid; the earlier steps' gas: HF)", "what_changes": "the number of earlier steps on that atom, and where an atom has unlike bonds the one that breaks", "here": "0, (*N)(*O)₂SiF, bond to *O (a back bond)"}], "method": {"slab": "The slab was cut from a glass that learned NEP potentials quenched from the melt, and that r²SCAN+rVV10 relaxed to zero stress. Its lower part is held, and the cut bonds there are capped with H. The learned PET-MAD-S 1.6 annealed both the glass and the slab's top, and r²SCAN+rVV10 then chose among several forms. For this record DFT relaxed all but the 43 held atoms of the slab's 113 (Si₃₅N₃₇H₂₂O₁₈F), in a periodic cell of 10.92 by 10.79 Å at 90° (1.18 nm²) that is 25 Å high. The cell's sides and the held atoms' places were set beforehand, with our DFT code, another plane-wave PAW code.", "dft": "Plane-wave PAW DFT in VASP 6.6.1, with a cutoff of 500 eV, the Γ point alone, Gaussian smearing of 0.01 eV and a dipole correction. Each gas is one molecule in a box, at the same cutoff. The PAW datasets are VASP's F_GW_new, H_GW, N_GW_new, O_GW_new and Si, whose projectors are applied in real space on slabs. Structures were converged on r²SCAN+rVV10's own forces, to 0.03 eV/Å unless a doubt says otherwise, by our optimiser, in which a learned potential only chooses the next point. Each energy is then a single point from a fresh start, with its total moment held at a whole number. Where a closed shell on a slab had orbitals that polarise easily, or a narrow gap, a start with opposed moments was tried too, and a triplet if that won, if the gap was narrow or, in r²SCAN+rVV10, if one atom had filled and empty levels close together. A molecule with a small gap was tried at other total moments. Other methods began from r²SCAN+rVV10's moments, and on a slab kept an open shell's total. The lowest state is given, and that search can miss a lower one. The values in HSE06-D3(BJ), rev-vdW-DF2 and RPBE are such single points on r²SCAN+rVV10's structures, and not those methods' own minima or saddles. RPBE has no dispersion term, so can put a state that dispersion binds, as it does a large adsorbed molecule, far too high. Short launches in RPBE start each run, seed its spins, and print the charges of r²SCAN+rVV10's orbitals, which they then hold still. Their energies and forces, of which VASP can warn, aren't used. HSE06's exact exchange is on VASP's coarser grid (PRECFOCK = Fast), which by an estimate puts about 1% of such cases off by 0.02 to 0.05 eV, or over 10% of a small value.", "search": "Paths were searched with the potential PET-MAD (PET-MAD-S 1.6, learned from r²SCAN without spin), with D3(BJ) added. From 2 choices of reacting atoms it relaxed 179 poses with the bonds half made, tried to climb from 26 of them to saddles, and drove the bonds from 16 other starts, and found 42 paths, repeats included. 4 of the lowest paths were then tried in DFT. The record gives one that runs downhill from the gas if there is one, and otherwise the lowest, preferring those without side reactions. Each saddle has a negative curvature in DFT, and was followed down on both sides. A lower path, or another reaction altogether, may exist. Any barrier between the gas and the path's start wasn't searched for in DFT. Beside those counts, a second search from 40 new starts, with another learned potential, offered DFT one further path. The lowest product was also sought by a second search, from new starts.", "zero_point_terms": "They are harmonic, from the vibrations of 9 atoms at and around the reacting bonds, with all the others held. DFT's are from central differences of 0.03 Å, which soften the turning of an X–H, so that a free H₂'s or HF's reads up to about 200i cm⁻¹. "}, "known_errors": ["Where 17 saddles from the same search were set against experiments, mostly for small molecules on silicon and metals, r²SCAN+rVV10's energy from the gas was off by 0.38 eV on average (70% of their mean size), and too low in 16. Against seven measured activation energies of eliminations from silanes, halodisilanes and germanes in the gas, r²SCAN+rVV10 with zero-point terms was off by 0.18 eV on average (8%), and missed our mark on the changes between like reactions (0.28 eV off, or about 100% of their mean size). On those molecules ωB97M-V (7%) and CCSD(T) (5%) met our marks. The highest step of one atom's removal didn't predict the measured activation energies of eight whole etches of Si and SiO₂, and missed our mark. Three of those, all by halogens or their atoms, had a stage for which no path to a stable product was found, and the other five were off by 0.8 eV on average (about 80%). These checks, and any counts of repeated searches, are from calculations in our DFT code, another code. The quickest 26 of 28 steps that were searched afresh in both codes had the same sort of outcome, though in one a search found only a part of the path. Their r²SCAN+rVV10 barriers and other energies differed by a mean 0.018 eV (under 2%), and by at most 0.05 eV but for two reaction energies (0.13 and 0.28 eV), whose searches probably found different products. The other 2 weren't compared.", "In a random 44 steps with a whole barrier, a harder search from another seed moved that by a mean 0.04 eV (3%), and lowered no highest saddle by over 0.05 eV, but in two it found only a barrier 0.3 or 0.5 eV (5 or 48%) higher. Of eight with a partial or stray path, it lowered one by 1.05 eV (75% of those barriers' mean). Of 11 with no barrier, it gave a saddle in one. ", "Energies are electronic ones, extrapolated to no smearing, with no zero-point, thermal or entropy terms and no spin–orbit coupling. They hold for this slab and coverage, and the slab's size wasn't varied for this case."], "doubts": ["This is one patch of 1.2 nm² of one glass, whose sites differ from each other and from other patches'. Its top has tetrahedra that share an edge, which may be unusually reactive."], "reacting_bonds": {"mechanism_searched": "The reacting Si atom gains OH, and the O atom from which it parts gains H.", "site_and_mechanism": "directly", "bonds_to_form": ["Si84–O114", "O74–H115"], "bonds_to_break": ["O114–H115", "Si84–O74"]}, "outcome": "Two saddles were found on the path.", "values": [{"quantity": "barrier", "definition": "The energy of saddle 1 less that of the path's start. It's the path's largest rise from a minimum to a later saddle.", "eV": {"r²SCAN+rVV10": 1.55, "HSE06-D3(BJ)": 1.65, "rev-vdW-DF2": 1.5, "RPBE": 1.67}, "agreement": "The slab's 3 methods with dispersion span 0.15 eV, or 10% of r²SCAN+rVV10's value.", "zero_point_term_to_add_eV": {"r²SCAN+rVV10": -0.11}}, {"quantity": "saddle's energy from the gas", "definition": "The energy of saddle 1 less that of the reactants apart. It's negative where the saddle lies below the gas's level.", "eV": {"r²SCAN+rVV10": 0.71, "HSE06-D3(BJ)": 0.83, "rev-vdW-DF2": 0.7, "RPBE": 1.23}, "agreement": "The slab's 3 methods with dispersion agree on the sign, and span 0.13 eV, or 18% of r²SCAN+rVV10's value. RPBE, without dispersion, has the same sign as r²SCAN+rVV10.", "zero_point_term_to_add_eV": {"r²SCAN+rVV10": 0.0}}, {"quantity": "reverse barrier", "definition": "The energy of saddle 1 less that of the path's end. It's the largest such rise on the way back from the path's end.", "eV": {"r²SCAN+rVV10": 0.94, "HSE06-D3(BJ)": 0.96, "rev-vdW-DF2": 0.85, "RPBE": 0.93}, "agreement": "The slab's 3 methods with dispersion span 0.11 eV, or 12% of r²SCAN+rVV10's value.", "zero_point_term_to_add_eV": {"r²SCAN+rVV10": -0.1}}, {"quantity": "adsorption energy", "definition": "The energy of the path's start less that of the reactants apart. It's negative where the gas binds, before it reacts. Only places near the reacting sites were searched.", "eV": {"r²SCAN+rVV10": -0.84, "HSE06-D3(BJ)": -0.81, "rev-vdW-DF2": -0.8, "RPBE": -0.44}, "agreement": "The slab's 3 methods with dispersion agree on the sign, and span 0.04 eV, or 5% of r²SCAN+rVV10's value. RPBE, without dispersion, has the same sign as r²SCAN+rVV10.", "zero_point_term_to_add_eV": {"r²SCAN+rVV10": 0.11}}, {"quantity": "reaction energy", "definition": "The energy of the path's end less that of the reactants apart. It's negative where the step releases energy. The product is the minimum in which this path ends, and may not be the lowest.", "eV": {"r²SCAN+rVV10": -0.22, "HSE06-D3(BJ)": -0.12, "rev-vdW-DF2": -0.15, "RPBE": 0.3}, "agreement": "The slab's 3 methods with dispersion agree on the sign, and span 0.10 eV, or 45% of r²SCAN+rVV10's value. RPBE, without dispersion, has the opposite sign to r²SCAN+rVV10.", "zero_point_term_to_add_eV": {"r²SCAN+rVV10": 0.1}}], "rate_constants": {"about": "log₁₀ of rates in s⁻¹ over one saddle at one site, by harmonic transition-state theory. Each takes its method's energies, and r²SCAN+rVV10's quantum vibrations of the atoms that the zero-point terms cover, with those under 50 cm⁻¹ raised to that. The spread is that of the methods with dispersion. It isn't the whole error, since tunnelling, other paths, anharmonic motion and the other atoms' entropy are left out. None is given where a barrier is too low for the theory, or from a molecule that the method binds by under 3kT. They haven't been checked against measurements, and aren't rates of growth or etching.", "tables": [{"of": "From the gas over saddle 1. It's for a free site and an ideal gas at 1 Torr, and holds while adsorbed molecules mostly desorb again. None is given where they would mostly fill the site.", "rates": [{"celsius": 250, "log10_per_second": {"r²SCAN+rVV10": -4.6, "HSE06-D3(BJ)": -5.8, "rev-vdW-DF2": -4.5, "RPBE": -9.6}, "spread_in_decades": 1.3}, {"celsius": 600, "log10_per_second": {"r²SCAN+rVV10": -1.8, "HSE06-D3(BJ)": -2.5, "rev-vdW-DF2": -1.8, "RPBE": -4.8}, "spread_in_decades": 0.7}]}, {"of": "From the path's start over saddle 1. The molecule can desorb instead, so this doesn't rank gases by how readily they react.", "rates": [{"celsius": 25, "log10_per_second": {"r²SCAN+rVV10": -11.8, "HSE06-D3(BJ)": -13.4, "rev-vdW-DF2": -11.0, "RPBE": -13.9}, "spread_in_decades": 2.4}, {"celsius": 250, "log10_per_second": {"r²SCAN+rVV10": -1.3, "HSE06-D3(BJ)": -2.2, "rev-vdW-DF2": -0.8, "RPBE": -2.5}, "spread_in_decades": 1.4}, {"celsius": 600, "log10_per_second": {"r²SCAN+rVV10": 4.3, "HSE06-D3(BJ)": 3.8, "rev-vdW-DF2": 4.6, "RPBE": 3.6}, "spread_in_decades": 0.8}]}, {"of": "Backwards from the path's end over saddle 1.", "rates": [{"celsius": 25, "log10_per_second": {"r²SCAN+rVV10": -1.4, "HSE06-D3(BJ)": -1.8, "rev-vdW-DF2": -0.1, "RPBE": -1.4}, "spread_in_decades": 1.7}, {"celsius": 250, "log10_per_second": {"r²SCAN+rVV10": 4.7, "HSE06-D3(BJ)": 4.5, "rev-vdW-DF2": 5.5, "RPBE": 4.7}, "spread_in_decades": 1.0}, {"celsius": 600, "log10_per_second": {"r²SCAN+rVV10": 8.0, "HSE06-D3(BJ)": 7.9, "rev-vdW-DF2": 8.5, "RPBE": 8.0}, "spread_in_decades": 0.6}]}]}, "notes": ["A separate search over sites and conformers found no product of this equation alone that lies more than 0.05 eV below this path's."], "states": {"about": "All of these are r²SCAN+rVV10's, unless a key names another method. An atom's number is its place in the cell, and a bonded neighbour is any atom within about 1.3 times the sum of the covalent radii, which at a saddle can be a mere contact. Energies count from the surface before the step, with any arriving gas far away. An imaginary wavenumber is from DFT's curvature along a direction that the optimiser's model gave, so its size is roughly a lower limit. Stiff vibrations are the harmonic ones above 1300 cm⁻¹, of the atoms around the reacting bonds alone. A slab's gap and edges are those of the whole thin slab at its k-points, surface states and underside included, so they aren't the material's own. Where a molecule has no bound empty level, its LUMO is a state of its box. The dipole is the whole cell's, and is positive where its positive end is on top. Bader's charges are from VASP's smooth valence density, in basins that critic2 found, and in tests lay up to 0.23 e from those of our DFT code (about 6% of Si's, and 10% of H's). ", "in_order": [{"state": "the surface before the step", "is": "a minimum", "lengths_Å": {"Si84–O74": 1.62}, "bonded_neighbours_Å": {"O74": "Si84 1.62, Si60 1.65", "Si84": "F113 1.59, O74 1.62, O78 1.62, N77 1.70"}, "bader_charges_e": {"O74": -1.63, "Si84": 3.23}, "gap_eV": {"r²SCAN+rVV10": 4.48, "HSE06-D3(BJ)": 5.28}, "band_edges_from_the_vacuum_eV": {"r²SCAN+rVV10": {"highest_filled": -6.01, "lowest_empty": -1.52}, "HSE06-D3(BJ)": {"highest_filled": -6.67, "lowest_empty": -1.39}}, "dipole_e_Å": -0.38, "angles_deg": {"Si84–O74–Si60": 125}}, {"state": "the arriving gas", "is": "a molecule of H₂O", "lengths_Å": {"O114–H115": 0.96}, "stiff_vibrations_per_cm": [1629, 3778, 3882], "bonded_neighbours_Å": {"O114": "H115 0.96, H116 0.96", "H115": "O114 0.96"}, "bader_charges_e": {"O114": -1.25, "H115": 0.62}, "homo_lumo_gap_eV": {"r²SCAN+rVV10": 7.19, "HSE06-D3(BJ)": 7.95}}, {"state": "the path's start", "is": "a minimum", "energy_eV": -0.84, "lengths_Å": {"Si84–O114": 3.78, "O74–H115": 3.04, "O114–H115": 0.98, "Si84–O74": 1.62}, "stiff_vibrations_per_cm": [1662, 3521, 3781], "bonded_neighbours_Å": {"O74": "Si84 1.62, Si60 1.65", "Si84": "F113 1.60, O74 1.62, O78 1.62, N77 1.70", "O114": "H116 0.96, H115 0.98", "H115": "O114 0.98"}, "bader_charges_e": {"O74": -1.63, "Si84": 3.23, "O114": -1.3, "H115": 0.68, "sum over the atoms from the gas": 0.02}, "gap_eV": {"r²SCAN+rVV10": 4.49, "HSE06-D3(BJ)": 5.29}, "dipole_e_Å": -0.51}, {"state": "saddle 1", "is": "a saddle", "energy_eV": 0.71, "lengths_Å": {"Si84–O114": 1.95, "O74–H115": 1.11, "O114–H115": 1.35, "Si84–O74": 1.76}, "angles_deg": {"H115–O114–Si84": 74, "O74–Si84–O114": 72, "O114–H115–O74": 126, "Si84–O74–H115": 88}, "imaginary_wavenumber_per_cm": 849, "stiff_vibrations_per_cm": [2111, 3777], "bonded_neighbours_Å": {"O74": "H115 1.11, Si60 1.70, Si84 1.76", "Si84": "F113 1.62, O78 1.63, O74 1.76, O114 1.95, N77 1.76", "O114": "H116 0.96, Si84 1.95", "H115": "O74 1.11"}, "bader_charges_e": {"O74": -1.58, "Si84": 3.23, "O114": -1.36, "H115": 0.67, "sum over the atoms from the gas": -0.05}, "gap_eV": {"r²SCAN+rVV10": 4.52, "HSE06-D3(BJ)": 5.32}, "dipole_e_Å": -0.33}, {"state": "intermediate 1", "is": "a minimum", "energy_eV": -0.05, "lengths_Å": {"Si84–O114": 1.65, "O74–H115": 0.97, "O114–H115": 2.17, "Si84–O74": 2.19}}, {"state": "saddle 2", "is": "a saddle", "energy_eV": 0.15, "lengths_Å": {"Si84–O114": 1.63, "O74–H115": 0.97, "O114–H115": 2.63, "Si84–O74": 2.64}, "angles_deg": {"H115–O114–Si84": 91, "O74–Si84–O114": 75, "O114–H115–O74": 84, "Si84–O74–H115": 110}, "imaginary_wavenumber_per_cm": 212, "stiff_vibrations_per_cm": [3747, 3875], "bonded_neighbours_Å": {"O74": "H115 0.97, Si60 1.65", "Si84": "O114 1.63, O78 1.63, F113 1.64, N77 1.69", "O114": "H116 0.96, Si84 1.63", "H115": "O74 0.97"}, "bader_charges_e": {"O74": -1.45, "Si84": 3.22, "O114": -1.46, "H115": 0.64, "sum over the atoms from the gas": -0.15}, "gap_eV": {"r²SCAN+rVV10": 4.36, "HSE06-D3(BJ)": 5.11}, "dipole_e_Å": -0.18}, {"state": "the path's end", "is": "a minimum", "energy_eV": -0.22, "lengths_Å": {"Si84–O114": 1.62, "O74–H115": 0.97, "O114–H115": 3.18, "Si84–O74": 2.63}, "stiff_vibrations_per_cm": [3642, 3753], "bonded_neighbours_Å": {"O74": "H115 0.97, Si60 1.66", "Si84": "O114 1.62, O78 1.64, F113 1.63, N77 1.70", "O114": "H116 0.97, Si84 1.62", "H115": "O74 0.97"}, "bader_charges_e": {"O74": -1.49, "Si84": 3.21, "O114": -1.47, "H115": 0.67, "sum over the atoms from the gas": -0.13}, "gap_eV": {"r²SCAN+rVV10": 4.53, "HSE06-D3(BJ)": 5.32}, "dipole_e_Å": -0.46}]}, "structures": {"about": "Positions in Å of the reacting groups and the atoms that hold them, with the vacuum along +z. The minima and saddles are r²SCAN+rVV10's. The slab is periodic in its plane, so two bonded atoms may be printed a cell apart.", "the path's start": "Si60 5.92 0.18 13.44; O74 6.61 1.04 14.67; N77 4.36 2.44 14.89; O78 6.79 3.75 14.98; Si84 5.99 2.38 15.33; F113 6.15 2.19 16.91; O114 8.19 0.01 17.28; H115 7.87 -0.76 16.77; H116 7.47 0.65 17.27", "saddle 1": "Si60 5.86 0.14 13.39; O74 6.53 0.96 14.71; N77 4.44 2.38 14.83; O78 6.72 3.80 15.00; Si84 6.05 2.43 15.57; F113 5.51 2.57 17.09; O114 7.70 1.79 16.38; H115 7.39 0.89 15.41; H116 7.50 1.47 17.27", "saddle 2": "Si60 5.93 0.15 13.43; O74 6.75 0.87 14.67; N77 4.43 2.44 14.86; O78 6.95 3.73 15.08; Si84 5.71 3.00 15.83; F113 5.11 4.29 16.64; O114 6.11 2.01 17.05; H115 7.01 0.22 15.34; H116 7.04 1.94 17.27", "the path's end": "Si60 5.91 0.14 13.41; O74 6.78 0.86 14.62; N77 4.44 2.43 14.87; O78 6.89 3.75 15.06; Si84 5.73 2.92 15.86; F113 5.18 4.10 16.84; O114 6.23 1.87 16.98; H115 7.71 0.86 14.35; H116 6.51 1.03 16.59"}, "run_times": ["r²SCAN+rVV10 relaxation in VASP, with the learned potential PET-MAD choosing the steps (113 atoms): 473 s on 16 vCPUs (AMD EPYC).", "r²SCAN+rVV10 single point in VASP, after a rough start in RPBE, 15 runs (113 to 116 atoms): 172 to 973 s each on 32 vCPUs (AMD EPYC, Intel Xeon).", "search for the lowest product with the learned potential PET-MAD and D3(BJ) (116 atoms): 747 s on 16 vCPUs (AMD EPYC).", "search for the step's paths with the learned potential PET-MAD and D3(BJ) (116 atoms): 4,551 s on 16 vCPUs (AMD EPYC).", "starts for a second search with the learned potential PET-MAD and D3(BJ) (116 atoms): 539 s on 8 vCPUs (AMD EPYC).", "searches for saddles and their ends with a learned potential, and not DFT (116 atoms): 45 s on one shared H100.", "single points on a second search's paths with the learned potential PET-MAD and D3(BJ) (116 atoms): 75 s on 4 vCPUs (AMD EPYC).", "r²SCAN+rVV10 relaxation in VASP, with the learned potential PET-MAD choosing the steps, 9 runs (113 to 116 atoms): 249 to 620 s each on 32 vCPUs (AMD EPYC, Intel Xeon).", "r²SCAN+rVV10 relaxation of a molecule in VASP, with the learned potential PET-MAD choosing the steps (3 atoms): 79 s on 8 vCPUs (AMD EPYC).", "r²SCAN+rVV10 single point of a molecule in VASP, after a rough start in RPBE (3 atoms): 91 s on 8 vCPUs (AMD EPYC).", "r²SCAN+rVV10 search for saddles and their ends in VASP, with the learned potential PET-MAD choosing the steps (116 atoms): 5,167 s on 32 vCPUs (AMD EPYC).", "first guesses at the step's saddles with the learned potential PET-MAD and D3(BJ) (116 atoms): 551 s on 16 vCPUs (AMD EPYC).", "relaxations with a learned potential, and not DFT (116 atoms): 24 s on one shared H100.", "checks of the proposed structures with the learned potential PET-MAD and D3(BJ) (116 atoms): 42 s on 8 vCPUs (AMD EPYC).", "rev-vdW-DF2 single point of a molecule in VASP, after a rough start in RPBE (3 atoms): 38 s on 8 vCPUs (Intel Xeon).", "RPBE single point of a molecule in VASP, after a rough start in RPBE (3 atoms): 19 s on 8 vCPUs (Intel Xeon).", "HSE06-D3(BJ) single point of a molecule in VASP, after a rough start in RPBE (3 atoms): 25 s on 8 vCPUs (Intel Xeon).", "rev-vdW-DF2 single point in VASP, after a rough start in RPBE, 5 runs (113 to 116 atoms): 126 to 226 s each on 16 vCPUs (AMD EPYC).", "RPBE single point in VASP, after a rough start in RPBE, 5 runs (113 to 116 atoms): 99 to 231 s each on 16 vCPUs (AMD EPYC, Intel Xeon).", "HSE06-D3(BJ) single point in VASP, after a rough start in RPBE, 5 runs (113 to 116 atoms): 174 to 508 s each on 32 vCPUs (AMD EPYC, Intel Xeon).", "r²SCAN+rVV10 force constants by finite differences in VASP, 5 runs (113 to 116 atoms): 1,636 to 3,458 s each on 32 vCPUs (AMD EPYC, Intel Xeon).", "r²SCAN+rVV10 force constants by finite differences in VASP (3 atoms): 425 s on 8 vCPUs (Intel Xeon)."]}